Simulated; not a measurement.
{"formula": "Sr2CuZrSe5", "space_group": "Cmc2_1", "property": "Bader charges", "method": {"name": "r²SCAN+rVV10, with Bader's analysis of the density", "program": "our DFT code", "known_error": "In our tests on over 100 crystals, our DFT code's and VASP's mean charges of an element differed by 0.01 e in the median, and by about 0.3 e at most, in perchlorates, where our DFT code's match a calculation with all the electrons."}, "notes": ["Sites are numbered by element in the order of the structure's list, and are given only where an element's atoms differ by 0.05 e or more.", "A Bader charge is not an oxidation state: in a salt it's usually smaller, and in an alloy it also counts how the atoms share the space.", "Our own script averages the atoms' charges, and gives any maximum of the density on a bond between two like atoms of a non-metal or metalloid to those atoms.", "Electrons between the atoms, as in an electride, count as an atom's unless the density has a maximum there."], "values": {"mean_charges_e": {"Sr": 1.51, "Cu": 0.4, "Zr": 2.04, "Se": -1.09}, "charges_of_unlike_sites_e": {"Se1": -0.79, "Se2": -1.2, "Se3": -1.14, "Se4": -1.28, "Se5": -1.06}, "mean_basin_volumes_Å3": {"Sr": 18.6, "Cu": 13.9, "Zr": 13.6, "Se": 31.5}}, "structure": {"cell": {"a": 3.986, "b": 17.898, "c": 12.468}, "sites": [["Sr", "4a", 0, 0.1199, 0], ["Sr", "4a", 0, 0.1187, 0.3595], ["Cu", "4a", 0, 0.4346, 0.1024], ["Zr", "4a", 0, 0.1949, 0.6884], ["Se", "4a", 0, 0.0429, 0.7016], ["Se", "4a", 0, 0.2983, 0.3354], ["Se", "4a", 0, 0.3038, 0.0377], ["Se", "4a", 0, 0.3445, 0.681], ["Se", "4a", 0, 0.4994, 0.937]], "relaxed_in": "r²SCAN+rVV10", "starting_structure": "a calculated one from the Alexandria database"}, "ground_state": {"method": "r²SCAN+rVV10", "program": "our DFT code", "energy_above_hull_meV_per_atom": 34, "magnetic_order": "none"}, "run_times": {"this_property": ["Our DFT code, r²SCAN+rVV10 single point with Bader charges (18 atoms, 240 k-points): 57 s on 16 vCPUs (AMD EPYC)."]}}